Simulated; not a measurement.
{"formula": "YTaO4", "space_group": "P2/c", "property": "the gap and the moments in a hybrid functional", "method": {"name": "a hybrid functional, starting from the crystal as relaxed in r²SCAN", "program": "dft", "settings": {"hybrid": "r2SCAN0"}, "run_in": "r²SCAN0", "as_run": ["The DFT code calculated the crystal as relaxed in r²SCAN, with no atom moved, in r²SCAN0, which has 25% exact exchange at every range, with the rest of exchange and correlation from r²SCAN."], "in_general": "Bands and any moments are made self-consistent in the hybrid from the ground state's magnetic order, with atoms held and without spin–orbit coupling. The less a crystal screens, the more exact exchange it needs. In our tests against 125 nonmagnetic solids' measured gaps, HSE06 was mostly nearer where PBE0 gave under 5 eV, which averaged 0.5 too wide. PBE0 was nearer above. Beyond 6.5 eV both fell short. The DFT code gives the levels and the moments, and our own scripts find the band edges among them."}, "notes": ["The DFT code calculated the crystal as relaxed in r²SCAN, with no atom moved, in r²SCAN0, which has 25% exact exchange at every range, with the rest of exchange and correlation from r²SCAN."], "structure": {"cell": {"a": 5.115, "b": 5.459, "c": 5.305, "beta": 96.46}, "sites": [["Y", "2e", 0, 0.234, 0.25], ["Ta", "2f", 0.5, 0.6947, 0.25], ["O", "4g", 0.2512, 0.0841, 0.5994], ["O", "4g", 0.2683, 0.4367, 0.9925]], "relaxed_in": "r²SCAN", "starting_structure": "a measured one from the Crystallography Open Database"}, "values": {"band_gap_by_r²SCAN0_in_eV": 6.81}, "notes_on_the_results": {"notes": ["Band gap (r²SCAN0): 6.81 eV, indirect, from Γ to a point near k = (0.34, 0.5, 0.36). The least direct gap is 7.23 eV, at a point near k = (0.27, 0.29, 0.29). r²SCAN's own gap is 4.59 eV, and its least direct gap is 4.98 eV. Here k is in the reciprocal axes of the conventional cell."]}, "run_times": {"this_calculation": ["r²SCAN0 single point with band energies (12 atoms, 40 k-points, bands at 8 k-points): 11 s on 16 vCPUs (AMD EPYC)."]}}